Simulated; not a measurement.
{"formula": "HgC10N2H8Br2", "space_group": "Cmmm", "property": "large polarons", "method": {"name": "r²SCAN+rVV10, by Fröhlich's model and Feynman's solution of it, from the band masses, the Born charges and the vibrations at Γ, with the response to a field in r²SCAN", "program": "dft", "known_error": "In our tests on six simple semiconductors and halides, the electrons' coupling lay within 20% of the value that follows from measurements in five (listed by Devreese, arXiv:cond-mat/0004497) and was half of it in CuCl (whose measured phonon we took from memory), and holes, edges of d or f bands and compounds of Pb, Bi or Po weren't tested."}, "notes": ["Spin–orbit coupling is left out. Where an edge is made of the levels of Hg or Br, other than s levels, it can change that carrier's mass severalfold, and the other values change with the mass.", "Masses are in electron masses, at the polar phonons' energy from each band edge, and α is the Fröhlich coupling. The model leaves out short-range forces, which can trap a carrier whatever its α.", "Here k is in the reciprocal vectors of the cell that is given.", "The remaining notes are on the crystal's structure and ground state.", "The gap in r²SCAN+rVV10 is typically 20 to 30% too narrow, by our tests."], "caution": "Some of these results are doubtful; see the notes after them.", "values": {"electron_frohlich_coupling": null, "electron_polaron_binding_meV": null, "electron_polaron_mass_m_e": null, "hole_frohlich_coupling": null, "hole_polaron_binding_meV": null, "hole_polaron_mass_m_e": null, "mean_longitudinal_polar_phonon_meV": null}, "structure": {"cell": {"a": 11.62, "b": 12.635, "c": 3.869}, "sites": [["N", "4g", 0.1966, 0, 0], ["H", "8p", 0.0846, 0.3289, 0], ["H", "8p", 0.203, 0.1625, 0], ["Hg", "2a", 0, 0, 0], ["C", "4g", 0.4364, 0, 0], ["C", "8p", 0.1263, 0.4055, 0], ["C", "8p", 0.2452, 0.4088, 0], ["Br", "4j", 0, 0.1703, 0.5]], "relaxed_in": "r²SCAN+rVV10", "starting_structure": "a measured one from the Crystallography Open Database"}, "ground_state": {"method": "r²SCAN+rVV10", "program": "dft", "energy_above_hull_meV_per_atom": 251, "magnetic_order": "none"}, "notes_on_the_results": {"notes": ["A vibration at Γ is too near zero to tell whether the crystal would distort. It lies at 58i cm⁻¹, and its kinetic energy is 76% C and 24% H.", "ε∞ is 3.54. What follows is for the undistorted crystal, and leaves out any vibration that stays imaginary with the long wave's own field. By the others, 1/ε∞ − 1/ε₀, as a mean over directions, is 0.126. The longitudinal polar modes that screen most lie between 5 and 23 meV. One mean stands for them only roughly. Of all this, only ε∞ counts as a value.", "Electrons, at the zone-boundary point k = (0, 1, 0.5): the conductivity mass is 2.1, and α uses ⟨√m⟩² = 2.4. Summed over the polar modes, α is 6.40, and with a mean phonon of 13 meV the length √(ħ/2mω) is 10.9 Å. The polaron is bound by 95.6 meV, and its mass is 69. With the band's anisotropy, the coupling is taken to add to the polaron's mass as α = 8.05 would in a round band. By direction and band, the masses run from about 1.5 to 9.6 or more, so one mass stands for them only roughly. The polaron's binding and mass are unsure, since so strongly coupled a carrier may well trap itself and hop, which a large polaron's model doesn't describe. At 0.50 Å⁻¹ from this edge the band is still within 0.03 eV of it, where even the heaviest fitted mass would put it 0.10 eV away. So the band is flatter along that way than the model takes it to be, or has another valley there, and these carriers' values are rough. None of these numbers for the electrons counts as a value, since the crystal may distort.", "Holes, at the zone-boundary point k = (0, 1, 0): the conductivity mass is 1.1, and α uses ⟨√m⟩² = 1.9. Summed over the polar modes, α is 4.86, and with a mean phonon of 13 meV the length √(ħ/2mω) is 12.3 Å. The polaron is bound by 70.1 meV, and its mass is 83. With the band's anisotropy, the coupling is taken to add to the polaron's mass as α = 9.33 would in a round band. By direction and band, the masses run from about 0.41 to 10 or more, so one mass stands for them only roughly. The polaron's mass is unsure, since at so strong a coupling it rises steeply with any error in α, and the carrier may trap itself. None of these numbers for the holes counts as a value, since the crystal may distort."]}, "run_times": {"this_property": ["r²SCAN+rVV10 finite-difference Γ-point phonons with their ground state (23 atoms, 64 k-points): 2.0 min on 16 vCPUs (AMD EPYC).", "r²SCAN DFPT permittivity and Born charges with their ground state (23 atoms, 64 k-points, further k-points of its own for the field's response): 20 s on 16 vCPUs (AMD EPYC).", "r²SCAN+rVV10 single point with band energies, 2 runs (23 atoms, 40 k-points, bands at 56 k-points): 9 s each on 16 vCPUs (AMD EPYC).", "Together these used 42 vCPU-minutes."]}}